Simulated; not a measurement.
{"formula": "Fr2NaTbBr6", "space_group": "Fm-3m", "property": "refractive index and optical absorption", "method": {"name": "r²SCAN+rVV10 by independent particles, moved to HSE06's gap, without excitons, local fields, phonons or spin–orbit coupling", "program": "our DFT code", "known_error": "We have no test with 4f electrons held in the core, and in our tests on 54 other crystals with direct gaps over 1.2 eV, it missed the refractive index measured below the gap by 3% on average."}, "notes": ["The 4f electrons of Tb are held in the core, so every transition from or to them is missing, and the real crystal can absorb light below these onsets.", "The onsets rest on HSE06's gap, which is too narrow in such halides, and leave out excitons, which lower a real edge and so take back part of that error. In our tests on five, that gap lay from 1.5 eV under the measured edge of absorption to 0.3 above it.", "The remaining notes are on the crystal's structure and ground state.", "Nearly all the compounds of Fr from which the hull is built are copies of like elements' compounds, so a missing competing phase is likelier than usual.", "Tb is calculated as trivalent, with its 4f electrons held in the core, so their moment and levels are left out. Its PAW file is pslibrary's, regenerated with an added f projector that was set by agreement with VASP.", "The gap in r²SCAN+rVV10 is usually too narrow, but the 4f levels that are left out, above all Pr's and Tb's, can really lie inside a wide gap, and make the real one narrower still.", "With spin–orbit coupling a gap in r²SCAN+rVV10 is usually too narrow, so it needn't be nearer the real one than the gap without.", "The ground state's values with spin–orbit coupling are our DFT code's without it, plus the changes that VASP finds in r²SCAN, since our DFT code can't add it with our PAW files that hold 4f electrons in the core."], "caution": "Some of these results are doubtful; see the notes after them.", "structure": {"cell": {"a": 11.273}, "sites": [["Fr", "8c", 0.25, 0.25, 0.25], ["Na", "4a", 0, 0, 0], ["Tb", "4b", 0.5, 0.5, 0.5], ["Br", "24e", 0.2534, 0, 0]], "relaxed_in": "r²SCAN+rVV10", "starting_structure": "a guess, made by putting other elements into another crystal's structure, with its cell estimated from like compounds, by learned potentials and a fit to DFT's volumes"}, "values": {"refractive_index_at_long_wavelengths": 1.78, "electronic_permittivity": 3.17, "refractive_index_at_589_nm": 1.81, "abbe_number": 33, "onset_of_direct_absorption_at_1_per_μm_eV": 5.67, "onset_above_band_gap_eV": 0.16, "onset_of_direct_absorption_at_10_per_μm_eV": 5.82, "direct_absorption_at_589_nm_per_μm": 0, "efficiency_of_an_ideal_solar_cell_0.5_μm_thick_by_direct_absorption_percent": 0.0}, "ground_state": {"method": "r²SCAN+rVV10", "program": "our DFT code", "energy_above_hull_meV_per_atom": 0, "magnetic_order_without_4f_moments": "none"}, "notes_on_the_results": {"notes": ["Every transition is moved up by 0.74 eV, which makes the least direct gap 5.51 eV, as in HSE06. That is also its band gap.", "The transition across r²SCAN+rVV10's least direct gap, at Γ, is forbidden or nearly so: its Kane energy 2|p|²/m is under 0.01 eV. The first transition at that point whose mean Kane energy is 1 eV or more lies 0.20 eV higher.", "Up to 13 eV, the mean ε₂, smoothed by 0.1 eV, has peaks of 4.5 at 6.2 eV, 5.1 at 8.6 eV, 4.8 at 9.2 eV and 2.8 at 11.9 eV.", "Spin–orbit coupling, which is left out, narrows the least direct gap by an estimated 0.16 eV, and may move the onsets by as much.", "The remaining notes are on the crystal's structure and ground state.", "The ground state's band edges weren't searched for again with spin–orbit coupling, so its gap with that may be too wide."]}, "run_times": {"this_property": ["Our DFT code, HSE06 single point with band energies (10 atoms, 16 k-points, bands at 2 k-points): 87 s on 16 vCPUs (Intel Xeon).", "Our DFT code, r²SCAN+rVV10 single point with independent-particle optics, 2 runs (10 atoms, 4×4×4 k-mesh): 33 s (1 k-point for the optics, 38 empty bands) and 3.3 min (67 empty bands, k·p interpolation between the k-points) on 4 vCPUs (Intel Xeon).", "Together these used 39 vCPU-minutes."]}}